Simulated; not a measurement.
{"formula": "PdSeO4", "space_group": "C2/c", "property": "Raman spectrum", "method": {"name": "harmonic modes at Γ, from force constants, Born charges and Raman tensors by perturbation theory in r²SCAN, with Placzek's formula for a powder's areas at 532 nm and 300 K, off resonance", "program": "The DFT code, with our own scripts for the modes, their symmetries and their areas", "known_error": "In our tests on 40 insulators, half of 110 measured Raman lines were met within 1.4%, and nine in ten within 7%; the line of largest area was the one that is measured strongest in 8 of 10 crystals (whose spectra we took from memory), and no efficiency was set against a measured one."}, "notes": ["Strongest means of largest area. Widths aren't calculated, and a narrow line may stand taller.", "Only a few kinds of bond are examined in naming a mode's motion, so it may also stretch others.", "The remaining notes are on the crystal's structure and ground state.", "In our tests on compounds of Rh, Ir, Pd, Pt or Au with oxygen or a halogen, the gap in r²SCAN was typically 30 to 50% narrower than HSE06's, which may itself be too wide."], "caution": "Some of these results are doubtful; see the notes after them.", "values": {"lines_allowed_by_symmetry": 15, "strongest_line_cm-1": 408, "strongest_line_percent_of_area": 20, "strongest_line_efficiency_1e-9_per_cm_per_sr": 830, "total_efficiency_1e-9_per_cm_per_sr": 4100, "lines": [{"frequency_cm-1": 98, "symmetry": "Bg", "area_percent_of_strongest": 9, "kinetic_energy_and_motion": "O 71%, Se 29%; shifts SeO₄ groups"}, {"frequency_cm-1": 108, "symmetry": "Ag", "area_percent_of_strongest": 36, "kinetic_energy_and_motion": "Se 53%, O 47%; shifts SeO₄ groups"}, {"frequency_cm-1": 159, "symmetry": "Bg", "area_percent_of_strongest": "<1", "kinetic_energy_and_motion": "O 78%, Se 22%; turns SeO₄ groups"}, {"frequency_cm-1": 194, "symmetry": "Bg", "area_percent_of_strongest": 45, "kinetic_energy_and_motion": "Se 64%, O 36%; shifts SeO₄ groups"}, {"frequency_cm-1": 254, "symmetry": "Bg", "area_percent_of_strongest": "<1", "kinetic_energy_and_motion": "O 77%, Se 23%; turns SeO₄ groups"}, {"frequency_cm-1": 255, "symmetry": "Ag", "area_percent_of_strongest": 2, "kinetic_energy_and_motion": "O 93%; bends SeO₄ groups"}, {"frequency_cm-1": 318, "symmetry": "Ag", "area_percent_of_strongest": 24, "kinetic_energy_and_motion": "O 84%, Se 16%; bends SeO₄ groups"}, {"frequency_cm-1": 408, "symmetry": "Ag", "area_percent_of_strongest": 100, "kinetic_energy_and_motion": "O 97%; turns SeO₄ groups"}, {"frequency_cm-1": 487, "symmetry": "Bg", "area_percent_of_strongest": "<1", "kinetic_energy_and_motion": "O 91%; bends SeO₄ groups"}, {"frequency_cm-1": 495, "symmetry": "Ag", "area_percent_of_strongest": 17, "kinetic_energy_and_motion": "O 97%; bends SeO₄ groups"}, {"frequency_cm-1": 514, "symmetry": "Bg", "area_percent_of_strongest": 18, "kinetic_energy_and_motion": "O 88%; bends SeO₄ groups"}, {"frequency_cm-1": 768, "symmetry": "Ag", "area_percent_of_strongest": 63, "kinetic_energy_and_motion": "O 92%; stretches Se–O"}, {"frequency_cm-1": 796, "symmetry": "Ag", "area_percent_of_strongest": 49, "kinetic_energy_and_motion": "O 90%; stretches Se–O"}, {"frequency_cm-1": 802, "symmetry": "Bg", "area_percent_of_strongest": 72, "kinetic_energy_and_motion": "O 78%, Se 22%; stretches Se–O antisymmetrically"}, {"frequency_cm-1": 852, "symmetry": "Bg", "area_percent_of_strongest": 59, "kinetic_energy_and_motion": "O 81%, Se 19%; stretches Se–O antisymmetrically"}], "optical_modes_by_where_symmetry_allows_them": {"Raman": "7Ag + 8Bg", "infrared": "9Au + 9Bu"}, "mean_electronic_permittivity": 4.09}, "structure": {"cell": {"a": 7.961, "b": 5.883, "c": 7.925, "beta": 96.81}, "sites": [["Pd", "4c", 0.25, 0.25, 0], ["Se", "4e", 0, 0.0712, 0.25], ["O", "8f", 0.0186, 0.2311, 0.0799], ["O", "8f", 0.1766, 0.0809, 0.7827]], "relaxed_in": "r²SCAN", "starting_structure": "a calculated one from the Materials Project"}, "ground_state": {"method": "r²SCAN", "program": "dft", "energy_above_hull_meV_per_atom": 77, "magnetic_order": "none"}, "notes_on_the_results": {"notes": ["The line at 802 cm⁻¹ is 72% as strong as the strongest, so the calculation's error could make them change places.", "In the vibration at 408 cm⁻¹, with the largest move of an atom taken as 0.1 Å, the first-order changes of length include +0.01 to +0.02 Å for Se–O (1.66 Å long) and +0.06 to +0.07 Å for Pd–O (2.01 to 2.02 Å long).", "For the three strongest lines, the sites with at least 15% of the kinetic energy are: O2 (62%) and O1 (35%) in the Ag line at 408 cm⁻¹; O1 (56%), O2 (22%) and Se (22%) in the Bg line at 802 cm⁻¹; O1 (90%) in the Ag line at 768 cm⁻¹. An element's sites are numbered in the structure's order.", "With a least direct gap of only 1.79 eV in r²SCAN, the Raman strengths are rough, and in our test a gap of 1.2 eV gave ZnO the wrong strongest line. They grow fast as a gap narrows, so any error in the gap shows in them, and a laser of 2.33 eV that is near the real gap, or above it, gives other strengths, by resonance.", "A separate calculation of its harmonic spectrum, by frozen waves, found no imaginary mode at its own wavevectors.", "The remaining notes are on the crystal's structure and ground state.", "Learned potentials relaxed some other structures of this formula and put them higher, and DFT didn't calculate them, so one may still be lower."]}, "run_times": {"this_property": ["r²SCAN DFPT Γ-point phonons, permittivity and Born charges with their ground state (12 atoms, 96 k-points, further k-points of its own for the field's response): 41 s on 16 vCPUs (Intel Xeon).", "r²SCAN DFPT Raman tensors and χ⁽²⁾ with their ground state (12 atoms, 75 k-points, further k-points of its own for the field's response): 2.0 min on 16 vCPUs (AMD EPYC).", "Together these used 43 vCPU-minutes."]}}